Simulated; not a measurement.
{"fragment": "H2O", "formula": "H2O", "face": "CsCl-type RuSi(110)", "about": "Part of a network of reactions for the thermal atomic layer deposition of RuSi on itself. The slab was cut from the crystal at rev-vdW-DF2's lattice (a = 2.931 Å), and is 6.3 Å thick, with its lowest 50% of atoms held and Ru and Si outermost. In rev-vdW-DF2 it had the lowest surface energy of 8 endings of 5 low-index faces that aren't polar, each in its smallest cell, at chemical potentials midway between those of the film's equilibria with its two neighbouring solids. In rev-vdW-DF2's tests of this slab with Cl, CO and an adatom, a finer k-mesh than the energies' moved an energy of adsorption by up to 0.03 eV (1.5%), a wider cell (where the site was the same) by 0.02 eV (1.1%), and more held layers by 0.04 eV (2.2%), where the percentages are of those energies' mean size. The film is taken to be this form of the crystal, though it may grow in another, or be amorphous.", "method": "Plane-wave PAW DFT. rev-vdW-DF2 made the structures and vibrations, from starts that learned potentials proposed, and r²SCAN+rVV10, optB88-vdW and RPBE are single points on those structures. optB88-vdW is close kin to rev-vdW-DF2, so their agreement shows little, and RPBE has no dispersion, so it binds large fragments too weakly. A star marks what is adsorbed. Each fragment is alone in its cell on a clean face, where a film that grows is crowded and rough. Energies are electronic, with no zero-point energy unless they say so. The slab is Ru32Si32, with its lowest 32 atoms held, in a cell of 0.97 nm² by 22.5 Å, with a dipole correction. Its k-mesh is 2×2 shifted for structures and 3×3 for energies, which are extrapolated from a Gaussian smearing of 0.2 eV. Each energy had a search for lower electronic states. rev-vdW-DF2's also tested for a magnet, and the other methods have spin only where it found one. Free molecules and solids were relaxed in rev-vdW-DF2 too, in cells and meshes of their own, and each method has one cutoff for them and the slab. Atoms count as bonded within 1.22 times the sum of their covalent radii plus 0.1 Å, and hollows of different stacking aren't told apart. Wavenumbers are with the slab held still, so by the reduced mass the stretch of a bond to one of its atoms is too low, by up to about half where that atom is much the lighter.", "search": "The learned potential PET-MAD relaxed 32 starts, which were made by docking it at random sites. It then tried 16 changes to the lowest. Another learned potential relaxed 96 more starts. DFT relaxed 3 of the proposed structures.", "known_errors": ["Against 9 binding energies of H, O and small molecules on Ru, Rh and Ir, derived from measurements, the mean absolute error was 0.33 eV (29% of the mean size) in rev-vdW-DF2, 0.49 (43%) in r²SCAN+rVV10, 0.33 (29%) in optB88-vdW and 0.29 (25%) in RPBE. In rev-vdW-DF2, all of them were too strong. RPBE's error is mostly that of NH₃ and two alkanes, which it binds too weakly or not at all. In rev-vdW-DF2, 7 differences between them of over 0.2 eV (0.61 on average) were 25% off, and 100% had the right sign. So rev-vdW-DF2 missed our pass mark (0.2 eV and 25%, with differences under 50% off and 85% right in sign). Trends between faces are barely tested. No measured case had a halogen, a precursor or a large ligand, or was on Mo or a compound.", "A random 75 early fragments were searched again, about three times as hard and from another seed. In rev-vdW-DF2 that found a state over 0.1 eV lower (3% of a mean formation energy) in 6 of them, by at most 0.8 eV. The larger ones among them had had about 50 to 65 starts on PET-MAD, where later ones have 112."], "adsorption_energy_eV": {"reaction": "H2O(g) → H2O*", "rev-vdW-DF2": -0.44, "r²SCAN+rVV10": -0.56, "optB88-vdW": -0.43, "RPBE": -0.06, "range": "0.50 eV, 134% of their mean size (0.13 eV without RPBE)", "signs": "agree"}, "desorption": {"about": "Whole, by detailed balance with an ideal gas, assuming that every collision sticks with no barrier, on 15 sites a nm². It may react sooner. The adsorbate's atoms vibrate harmonically on a rigid slab, with imaginary modes and those under 50 cm⁻¹ raised to that, which understates the entropy of what is loosely bound.", "°C": [200, 300, 400], "rev-vdW-DF2_zero_point_change_on_adsorbing_eV": 0.07, "free_energy_of_adsorption_at_10_Pa_eV": {"rev-vdW-DF2": [0.61, 0.82, 1.02], "r²SCAN+rVV10": [0.49, 0.69, 0.9], "optB88-vdW": [0.62, 0.82, 1.02]}, "log10_rate_constant_per_s": {"rev-vdW-DF2": [10.8, 11.4, 11.8], "r²SCAN+rVV10": [9.5, 10.3, 10.9], "optB88-vdW": [10.9, 11.5, 11.9], "range": [1.4, 1.2, 1.0]}, "unbound_at_this_structure_or_too_weakly_bound_for_a_rate_in": ["RPBE"]}, "in_rev-vdW-DF2": {"bonded": "O to 1 Ru", "bonds_to_the_slab_Å": {"O1–Ru(s)": [2.35]}, "own_bonds_Å": {"O1–H2": 0.98, "O1–H3": 0.98}, "bader_charge_e": 0.03, "bader_charges_e": {"O1": -1.09, "H2": 0.56, "H3": 0.57}, "work_function_eV": {"clean": 5.14, "with_it": 4.57}, "d_band_centre_of_the_bonded_atoms_when_clean_eV": -1.33, "largest_move_of_a_slab_atom_Å": 0.08, "wavenumbers_cm-1": "56 91 108 214 478 526 1554 3553 3661", "structure_Å": "O1 0.00 0.00 2.29; H2 0.68 0.67 2.49; H3 0.37 -0.85 2.59; Ru(s) -0.04 -0.04 -0.07"}, "run_times": ["a search for a fragment's poses with the learned potential PET-MAD (67 atoms): 131 s on 16 vCPUs (AMD EPYC).", "relaxations with a learned potential, and not DFT (67 atoms): 7 s on one shared H100.", "rev-vdW-DF2 relaxation of a slab, 4 runs (64 to 67 atoms): 22 to 158 s each on 16 vCPUs (AMD EPYC).", "rev-vdW-DF2 single point on a slab, with a search for lower electronic states, 3 runs (64 to 67 atoms): 13 to 209 s each on 16 vCPUs (AMD EPYC).", "r²SCAN+rVV10 single point on a slab, with a search for lower electronic states, 2 runs (64 to 67 atoms): 57 to 81 s each on 16 vCPUs (AMD EPYC).", "optB88-vdW single point on a slab, with a search for lower electronic states, 2 runs (64 to 67 atoms): 25 to 44 s each on 16 vCPUs (AMD EPYC).", "RPBE single point on a slab, with a search for lower electronic states, 2 runs (64 to 67 atoms): 15 to 32 s each on 16 vCPUs (AMD EPYC).", "rev-vdW-DF2 force constants of an adsorbate by finite differences in the DFT code (67 atoms): 253 s on 16 vCPUs (AMD EPYC)."]}